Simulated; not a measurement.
{"formula": "Ir2CoGa", "space_group": "P4/mmm", "property": "Bader charges", "method": {"name": "r²SCAN, with Bader's analysis of the density", "program": "our DFT code", "known_error": "In our tests on over 100 crystals, our DFT code's and VASP's mean charges of an element differed by 0.01 e in the median, and by about 0.3 e at most, in perchlorates, where our DFT code's match a calculation with all the electrons."}, "notes": ["A Bader charge is not an oxidation state: in a salt it's usually smaller, and in an alloy it also counts how the atoms share the space.", "Our own script averages the atoms' charges, and gives any maximum of the density on a bond between two like atoms of a non-metal or metalloid to those atoms.", "Electrons between the atoms, as in an electride, count as an atom's unless the density has a maximum there.", "The values leave out spin–orbit coupling.", "The remaining notes are on the crystal's structure and ground state.", "r²SCAN puts the magnetic metals Cr, Fe and Co too low in energy beside many of their compounds, so one that has been made can seem unstable, most of all where that element is among its competing phases.", "r²SCAN can give a metal moments that are too large, or that the real one lacks, and can choose the wrong order."], "caution": "The crystal's structure or ground state is in some doubt; see the notes after the results.", "values": {"mean_charges_e": {"Ir": -0.75, "Co": 0.61, "Ga": 0.88}, "mean_basin_volumes_Å3": {"Ir": 17.3, "Co": 9.5, "Ga": 9.5}}, "structure": {"cell": {"a": 2.987, "c": 6.005}, "sites": [["Ir", "2g", 0, 0, 0.2498], ["Co", "1c", 0.5, 0.5, 0], ["Ga", "1d", 0.5, 0.5, 0.5]], "relaxed_in": "r²SCAN", "starting_structure": "a calculated one from the Alexandria database"}, "ground_state": {"method": "r²SCAN", "program": "our DFT code", "energy_above_hull_meV_per_atom": 74, "magnetic_order": "ferromagnetic"}, "notes_on_the_results": {"notes": ["The remaining notes are on the crystal's structure and ground state.", "The crystal's relaxation moved far from the starting structure.", "Another structure of this formula, one built by analogy with a form of Ir₂FeGa, in space group Fm-3m, lies 41 meV per atom below the crystal."]}, "run_times": {"this_property": ["Our DFT code, r²SCAN single point with Bader charges (4 atoms, 3,872 k-points, spin-polarised): 1.8 min on 4 vCPUs (Intel Xeon)."]}}